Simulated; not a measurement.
{"formula": "Sr2NiZn3Ga4", "space_group": "P-4m2", "property": "Bader charges", "method": {"name": "r²SCAN, with Bader's analysis of the density", "program": "our DFT code", "known_error": "In our tests on over 100 crystals, our DFT code's and VASP's mean charges of an element differed by 0.01 e in the median, and by about 0.3 e at most, in perchlorates, where our DFT code's match a calculation with all the electrons."}, "notes": ["Sites are numbered by element in the order of the structure's list, and are given only where an element's atoms differ by 0.05 e or more.", "A Bader charge is not an oxidation state: in a salt it's usually smaller, and in an alloy it also counts how the atoms share the space.", "Our own script averages the atoms' charges, and gives any maximum of the density on a bond between two like atoms of a non-metal or metalloid to those atoms.", "Electrons between the atoms, as in an electride, count as an atom's unless the density has a maximum there."], "values": {"mean_charges_e": {"Sr": 1.37, "Ni": -0.48, "Zn": -0.3, "Ga": -0.33}, "charges_of_unlike_sites_e": {"Zn1": -0.18, "Zn2": -0.37, "Ga1": -0.29, "Ga2": -0.29, "Ga3": -0.38}, "mean_basin_volumes_Å3": {"Sr": 18.8, "Ni": 17.9, "Zn": 18.9, "Ga": 20.9}}, "structure": {"cell": {"a": 4.307, "c": 10.542}, "sites": [["Sr", "2g", 0, 0.5, 0.2441], ["Ni", "1a", 0, 0, 0], ["Zn", "1b", 0.5, 0.5, 0], ["Zn", "2g", 0, 0.5, 0.6369], ["Ga", "1c", 0.5, 0.5, 0.5], ["Ga", "1d", 0, 0, 0.5], ["Ga", "2g", 0, 0.5, 0.884]], "relaxed_in": "r²SCAN", "starting_structure": "a calculated one from the Alexandria database"}, "ground_state": {"method": "r²SCAN", "program": "our DFT code", "energy_above_hull_meV_per_atom": 73, "magnetic_order": "none"}, "run_times": {"this_property": ["Our DFT code, r²SCAN single point with Bader charges (10 atoms, 432 k-points): 35 s on 4 vCPUs (AMD EPYC)."]}}